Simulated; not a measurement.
{"material": "anatase TiO₂ with 1 Bi for Ti and 1 interstitial H in 8 formula units, in the lowest arrangement found, stress-free", "wanted": "its permittivity, soft modes and gap, as a capacitor's dielectric", "series": ["anatase TiO₂ with 1 M for Ti and 1 interstitial H in 8 formula units, in the lowest arrangement found, stress-free: M changes", "anatase TiO₂ with n times 1 Bi for Ti and 1 interstitial H, in the lowest arrangement found, stress-free: the share changes", "anatase TiO₂ with 1 Bi for Ti in 8 formula units, made neutral, in the lowest arrangement found, stress-free: what makes it neutral changes"], "method": "Plane-wave PAW DFT in VASP 6.6.1 (a patched build, r10), at 0 K and without spin, in a neutral periodic cell, Ti₇BiHO₁₆. It has a cutoff of 600 eV, mostly the GW potentials, a correction for Pulay stress, and 8 k-points, moved a quarter of a step off Γ. The learned potential PET-MAD relaxed all 6 distinct arrangements of the added and missing atoms. It then searched for distortions from 190 shaken starts, and PBEsol relaxed its lowest 4 minima and went on from the lowest. The arrangements had two searches, of which the second and longer favoured symmetric ones, and replaced the first only if PBEsol put it 3 meV per formula unit lower. Each functional relaxed the atoms and the lattice itself, and went on downhill wherever a vibration at Γ was unstable, alone or with a strain, whose stiffness was taken from the learned potential. So only distortions with this cell's period were tried. Force constants are by central differences: along all 72 directions in PBEsol, and along the soft and polar ones (19 in r²SCAN+rVV10 and 19 in the LDA) in the others, with PBEsol's between the rest. Optical permittivities and Born charges are by perturbation theory, which VASP doesn't have for meta-GGAs. So each permittivity that is labelled r²SCAN+rVV10 has that functional's structure and forces, but PBEsol's optical part and Born charges on that structure. For fields of 1 MV/cm, the atoms are relaxed at fixed strain under the field's forces on their zero-field Born charges, with the symmetry that the field leaves. Gaps are on a finer mesh through Γ. A hybrid's is for the r²SCAN+rVV10 structure, as PBEsol's gap there plus the hybrid's change from it on a coarse mesh. The dielectric-dependent hybrid is PBE0 with its share of exact exchange set to 1 over PBEsol's mean optical permittivity there.", "definitions": "Permittivities are relative and at fixed strain, for one domain with classical ions at 0 K, and have no part from moving walls, hopping defects or carriers. a, b and c are the conventional axes of the ideal anatase structure, as this cell deforms them. Where it shears them, values along a, b and c are along the three perpendicular directions that lie nearest to them. A mean is a third of the trace. A numerical range is for every force constant being 0.1 eV/Å² stiffer or softer, and a permittivity is given as over a value where a direction that carries a dipole is too flat to resolve. The permittivity between two fields is the change in electric displacement over the change in field, each applied to the relaxed cell. An axis's soft mode is the lowest transverse vibration that gives at least a tenth of the ions' permittivity along it, or else the one that gives most. Where several give about a tenth, a slight change in the forces can change which that is. A negative frequency is an imaginary one. A polar distortion is one that allows a polarisation which the ions on their ideal sites wouldn't, and may be only a dopant's off-centring. Shifts are from the nearest ideal sites, less the anions' mean shift. Their polarisation has no part from the electrons, and includes that of the atoms that move around a dopant or vacancy, which isn't ferroelectricity. Space groups hold within 0.012 Å, and coordinations are Hoppe's effective ones. A cell's framework is the bonds of the cations on Ti's sites, up to 1.3 times each one's mean length. The cell counts as its phase while it keeps most of the ideal framework's bonds, gains few others, and keeps roughly its shape, so it may be tilted, distorted, or rebuilt around a dopant.", "known_errors": ["Against measurements, where the first method is judged by marks that were set beforehand. In these checks alone, a cell with any polar distortion counts as having a 1/ε of 0, since none of the measured crystals is ferroelectric.", "1/ε of rutile, anatase, SnO₂ and GeO₂ at room temperature, in r²SCAN+rVV10, PBEsol and the LDA: 7 values are off by a mean 27%, 31% and 21%, or with signs −23%, −31% and −19% (mark 20%). That misses.", "1/ε of rutile, titanates and BaZrO₃ under 50 K, in r²SCAN+rVV10, PBEsol and the LDA: 6 values are off by a mean 32%, 49% and 31%, or with signs −27%, −49% and −2.7% (mark 20%). That misses.", "1/ε between undoped oxides or their axes, in r²SCAN+rVV10, PBEsol and the LDA: 20 changes are off by 23%, 24% and 26% of their mean size (mark 50%); the sign is right in 20, 20 and 20 of 20 (mark 80%). That passes. Scored again afterwards, with each polar cell's own permittivity: 20 changes are off by 24%, 26% and 26% of their mean size; the sign is right in 20, 19 and 20 of 20.", "1/ε with doping or alloying, in rutile, perovskites and MgO, where Al in rutile has only a sign, in r²SCAN+rVV10, PBEsol and the LDA: 7 changes are off by 132%, 122% and 136% of their mean size (mark 50%); the sign is right in 8, 5 and 7 of 10 (mark 80%). That misses. Scored again afterwards, with each polar cell's own permittivity: 7 changes are off by 62%, 72% and 63% of their mean size; the sign is right in 8, 6 and 7 of 10.", "SrTiO₃'s permittivity between ±1 MV/cm at room temperature, from a fit that is probably extrapolated, and which of two directions in rutile a field lowers more, in r²SCAN+rVV10, PBEsol and the LDA: 1 value is off by 39%, 54% and 17%, or with signs 39%, 54% and 17% (mark 30%); the sign is right in 1, 1 and 1 of 1 (mark 100%). That misses.", "Undoped oxides' soft modes at room temperature, in r²SCAN+rVV10, PBEsol and the LDA: 11 values are off by a mean 17%, 27% and 15%, or with signs −14%, −27% and −9% (mark 15%). That misses.", "Undoped oxides' lattice constants at room temperature, in r²SCAN+rVV10, PBEsol and the LDA: 12 values are off by a mean 0.2%, 0.3% and 1.2%, or with signs −0.2%, −0.3% and −1.2% (mark 0.5%). That passes.", "Undoped oxides' optical permittivity, which for the first method is PBEsol's on its structure, in r²SCAN+rVV10, PBEsol and the LDA: 7 values are off by a mean 15%, 16% and 15%, or with signs 15%, 16% and 15% (mark 10%). That misses.", "Undoped oxides' gaps, mostly optical ones, in HSE06, the dielectric-dependent hybrid, r²SCAN+rVV10, PBEsol and the LDA: 18 values are off by a mean 8%, 6%, 29%, 42% and 40%, or with signs −2.6%, 3.0%, −29%, −42% and −40% (mark 10%); 11 changes are off by 38%, 20%, 38%, 48% and 43% of their mean size (mark 50%); the sign is right in 10, 11, 10, 9 and 10 of 11 (mark 80%). That passes.", "A ferroelectric cell's permittivity is that of one frozen domain. So a dopant or strain that makes it more polar can lower it here, and yet raise it at room temperature, by bringing the Curie point nearer. No such permittivity has a check against measurements.", "A finer k-mesh moved a soft mode's force constant by up to 0.1 eV/Å² in rutile, anatase and SrTiO₃, which is about 3% of a permittivity of 100, and 30% of one of 1,000. Equivalent axes can differ by as much. Four cases were repeated whole on finer meshes, which moved their gaps by under 1%.", "In the first 63 repeats in Quantum ESPRESSO, with other potentials, PBEsol's 1/ε differed by a median 3%. Soft crystals differed more: KTaO₃'s permittivity was about 330 here and 2,500 there, and BaO's 109 and 75.", "A doped cell is one arrangement, and not an average over them. So the arrangement, and the cell's shape, can decide the sign of a change, and of a trend with the share.", "The learned potential slightly favours polar forms. Of the first 135 cells that were searched again from another seed, two ended lower, by 1 and 4 meV per formula unit. "], "doubts": ["Some of these results are doubtful; see the notes after them."], "static_permittivity_along_a_b_c": {"r²SCAN+rVV10": [37.0, 54.1, 28.6], "PBEsol": [40.8, 75.9, 29.7], "LDA": [33.9, 41.4, 27.1]}, "mean_static_permittivity": {"r²SCAN+rVV10": 39.9, "PBEsol": 48.8, "LDA": 34.1}, "principal_static_permittivities": {"r²SCAN+rVV10": [27.3, 37.4, 54.9], "PBEsol": [28.5, 41.1, 76.8], "LDA": [26.0, 34.4, 42.0]}, "optical_permittivity_along_a_b_c": {"PBEsol on the r²SCAN+rVV10 structure": [6.29, 6.7, 6.24], "PBEsol": [6.28, 6.7, 6.24], "LDA": [6.34, 6.78, 6.31]}, "along b (the most polarisable axis in PBEsol)": {"static_permittivity's_numerical_range": {"r²SCAN+rVV10": [52.6, 55.8], "PBEsol": [71.8, 80.9], "LDA": [40.6, 42.5]}, "permittivity_between_fields_of_±1_MV_per_cm": {"r²SCAN+rVV10": 52.4, "PBEsol": 65.7, "LDA": 41.2}, "polarisation_gained_in_each_field_uC_per_cm2": {"r²SCAN+rVV10": [4.71, 4.39], "PBEsol": [6.32, 5.13], "LDA": [3.59, 3.53]}, "energy_stored_in_each_field_J_per_cm3": {"r²SCAN+rVV10": [2.32, 2.14], "PBEsol": [2.92, 2.34], "LDA": [1.79, 1.75]}}, "soft_mode_along_a_b_c_per_cm": {"r²SCAN+rVV10": [229, 99, 319], "PBEsol": [236, 77, 250], "LDA": [218, 124, 322]}, "its_share_of_the_ions'_permittivity": {"r²SCAN+rVV10": [0.12, 0.28, 0.13], "PBEsol": [0.11, 0.49, 0.11], "LDA": [0.11, 0.15, 0.16]}, "the_cell's_lowest_and_highest_optical_vibration_per_cm": {"PBEsol": [56, 3307]}, "gap_eV": {"r²SCAN+rVV10": 2.04, "PBEsol": 1.67, "LDA": 1.69, "HSE06": 2.99, "dielectric-dependent hybrid": 2.96}, "dielectric-dependent_hybrid's_share_of_exact_exchange": 0.156, "space_group": {"r²SCAN+rVV10": "P1, with a polar distortion", "PBEsol": "P1, with a polar distortion", "LDA": "P1, with a polar distortion"}, "a_b_c_A": {"r²SCAN+rVV10": [3.757, 3.758, 10.346], "PBEsol": [3.76, 3.769, 10.327], "LDA": [3.717, 3.714, 10.29]}, "angles_deg": {"r²SCAN+rVV10": [89.5, 88.9, 89.9], "PBEsol": [90.1, 89.1, 89.9], "LDA": [89.8, 88.6, 89.9]}, "volume_per_formula_unit_A3": {"r²SCAN+rVV10": 36.51, "PBEsol": 36.58, "LDA": 35.51}, "mean_polar_shift_of_Ti_along_a_b_c_A": {"r²SCAN+rVV10": [0.026, -0.042, 0.055], "PBEsol": [0.024, -0.043, 0.052], "LDA": [0.027, -0.037, 0.057]}, "polarisation_of_the_ions'_shifts_by_formal_charges_uC_per_cm2": {"r²SCAN+rVV10": 7.2, "PBEsol": 7.1, "LDA": 7.4}, "what_explains_them_in_r²SCAN+rVV10": {"by_element": {"Ti": {"mean_bond_A": 1.94, "shortest_bond_A": 1.832, "coordination": 5.7, "largest_shift_A": 0.31, "mean_PBEsol_born_charge_along_a_b_c_e": [5.96, 6.29, 5.54]}, "Bi": {"mean_bond_A": 2.3, "shortest_bond_A": 2.176, "coordination": 5.7, "largest_shift_A": 0.09, "mean_PBEsol_born_charge_along_a_b_c_e": [4.3, 4.73, 4.95]}, "O": {"largest_shift_A": 0.89, "mean_PBEsol_born_charge_along_a_b_c_e": [-2.89, -3.1, -2.76]}, "H": {"mean_bond_A": 0.976, "shortest_bond_A": 0.976, "coordination": 1.0, "largest_shift_A": 0.72, "mean_PBEsol_born_charge_along_a_b_c_e": [0.3, 0.93, 0.38]}}, "framework's_bonds": {"ideal": 48, "lost": 1, "new": 0}, "valence_edge": {"over_the_mean_potential_at_the_oxygen_cores_eV": 123.06, "elements'_shares": {"O": 0.77, "Bi": 0.18, "Ti": 0.05}}, "conduction_edge": {"over_the_mean_potential_at_the_oxygen_cores_eV": 125.1, "elements'_shares": {"Ti": 0.97}}}, "changes": {"from": "anatase TiO₂, stress-free", "1000 over the mean static permittivity": {"r²SCAN+rVV10": 4.1, "PBEsol": 1.2, "LDA": 6.9, "methods_agree_on_the_sign": "yes"}, "the permittivity between fields of ±1 MV/cm along the most polarisable axis": {"r²SCAN+rVV10": -4.9, "PBEsol": 3.1, "LDA": -11.9, "methods_agree_on_the_sign": "no"}, "the gap, in eV": {"r²SCAN+rVV10": -0.51, "PBEsol": -0.47, "LDA": -0.42, "HSE06": -0.7, "dielectric-dependent hybrid": -0.54, "methods_agree_on_the_sign": "yes"}}, "r²SCAN+rVV10_structure": {"cell_A": [[3.758, 3.76, 0.056], [3.755, -3.757, 0.023], [-0.098, -0.04, -10.346]], "fractional_positions": {"Ti": "0.0093 0.5094 0.4977; 0.4977 0.0097 0.4990; 0.2297 0.2600 0.2620; 0.2575 0.7644 0.7320; 0.7574 0.2669 0.7295; 0.7339 0.7650 0.2694; 0.4889 0.4920 0.9698", "Bi": "0.9856 0.9885 0.9982", "O": "0.0403 0.5410 0.3001; 0.0168 0.5084 0.6847; 0.0196 0.0262 0.7693; 0.4552 0.9576 0.3002; 0.2851 0.2936 0.0792; 0.2304 0.2378 0.4558; 0.4983 0.0271 0.6857; 0.9467 0.0435 0.2259; 0.2765 0.7392 0.5401; 0.2104 0.6772 0.9135; 0.5486 0.5519 0.7791; 0.7397 0.2757 0.5357; 0.6865 0.7001 0.0716; 0.7722 0.7811 0.4559; 0.6833 0.2172 0.9166; 0.5670 0.4322 0.2778", "H": "0.6931 0.3043 0.2589"}}, "notes_on_the_results": {"doubts": ["In r²SCAN+rVV10, PBEsol and the LDA the cell is polar, so its permittivity may be a frozen ferroelectric's, and far from that at room temperature."]}, "run_times": ["a search with the learned potential PET-MAD (25 atoms): 166 s on 16 vCPUs (AMD EPYC).", "a search with the learned potential PET-MAD (25 atoms): 295 s on 32 vCPUs (AMD EPYC).", "PBEsol relaxation in VASP, 5 runs (25 atoms): 182 to 329 s each on 16 vCPUs (AMD EPYC, Intel Xeon).", "PBEsol forces on displaced atoms in VASP, 6 runs (25 atoms): 1,016 to 1,537 s each on 16 vCPUs (AMD EPYC).", "r²SCAN+rVV10 relaxation in VASP, 2 runs (25 atoms): 655 to 1,257 s each on 16 vCPUs (AMD EPYC, Intel Xeon).", "PBEsol permittivity and Born charges by perturbation theory in VASP, 2 runs (25 atoms): 610 to 945 s each on 16 vCPUs (AMD EPYC).", "r²SCAN+rVV10 forces on displaced atoms in VASP, 8 runs (25 atoms): 499 to 1,584 s each on 16 vCPUs (AMD EPYC, Intel Xeon).", "r²SCAN+rVV10 relaxation under constant forces in VASP, 2 runs (25 atoms): 936 to 1,153 s each on 16 vCPUs (AMD EPYC).", "r²SCAN+rVV10 levels on a fine mesh in VASP (25 atoms): 490 s on 16 vCPUs (AMD EPYC).", "PBEsol relaxation under constant forces in VASP, 2 runs (25 atoms): 174 to 196 s each on 16 vCPUs (Intel Xeon).", "PBEsol levels on a fine mesh in VASP, 2 runs (25 atoms): 279 to 290 s each on 16 vCPUs (AMD EPYC).", "LDA relaxation in VASP (25 atoms): 357 s on 16 vCPUs (AMD EPYC).", "LDA forces on displaced atoms in VASP, 4 runs (25 atoms): 172 to 616 s each on 16 vCPUs (AMD EPYC, Intel Xeon).", "LDA permittivity and Born charges by perturbation theory in VASP (25 atoms): 551 s on 16 vCPUs (AMD EPYC).", "LDA relaxation under constant forces in VASP, 2 runs (25 atoms): 114 to 180 s each on 16 vCPUs (AMD EPYC, Intel Xeon).", "LDA levels on a fine mesh in VASP (25 atoms): 294 s on 16 vCPUs (AMD EPYC).", "HSE06 single point in VASP (25 atoms): 677 s on 32 vCPUs (Intel Xeon).", "dielectric-dependent hybrid single point in VASP (25 atoms): 633 s on 32 vCPUs (AMD EPYC)."]}